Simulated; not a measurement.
{"formula": "LaAlO3", "space_group": "P-1", "property": "effective masses", "method": {"name": "r²SCAN without spin–orbit coupling or phonons, as the bare bands' conductivity masses, averaged over each edge's carriers at 300 K", "program": "The DFT code and BoltzTraP2 26.3.1", "known_error": "We have no test on bands as narrow as its holes', whose masses depend strongly on the functional, and whose real carriers often hop as small polarons, while in our tests the electrons' masses of 12 semiconductors were 8% off HSE06's."}, "notes": ["A carrier's mass is the harmonic mean over directions.", "The distance to the next band is the least at one k-point, among the states within 0.1 eV of the edge.", "A density-of-states mass gives the effective density of states at 300 K, and can lie under the conductivity mass where a band isn't parabolic.", "Coordinates of k are in the reciprocal axes of the conventional cell.", "The remaining notes are on the crystal's structure and ground state.", "The gap in r²SCAN is typically 20 to 30% too narrow, by our tests."], "caution": "Some of these results are doubtful; see the notes after them.", "values": {"electron_mass_mₑ": 1.0, "electron_masses_by_direction_mₑ": {"at 14° from [1−11]": 0.83, "at 13° from [011]": 1.0, "at 12° from [110]": 1.2}, "electron_density_of_states_mass_mₑ": 0.89, "effective_density_of_conduction_states_at_300_K_per_cm3": 2.1e+19, "conduction_bottom_at": "Γ", "distance_to_the_next_conduction_band_eV": 0.23, "hole_mass_mₑ": 7.2, "hole_masses_by_direction_mₑ": {"at 8° from a": 4.4, "at 15° from [011]": 6.6, "at 12° from [01−1]": 29}, "hole_density_of_states_mass_mₑ": 8.8, "effective_density_of_valence_states_at_300_K_per_cm3": 6.6e+20, "valence_top_at": "zone-boundary point k = (0, 0.5, −0.5)", "distance_to_the_next_valence_band_eV": 0.0}, "structure": {"cell": {"a": 6.776, "b": 7.866, "c": 8.026, "alpha": 102.93, "beta": 92.7, "gamma": 93.4}, "sites": [["La", "2i", 0.0789, 0.2505, 0.0258], ["La", "2i", 0.2774, 0.4045, 0.6117], ["La", "2i", 0.3714, 0.9184, 0.6871], ["Al", "2i", 0.1485, 0.9782, 0.2963], ["Al", "2i", 0.1866, 0.6044, 0.3015], ["Al", "2i", 0.4132, 0.7229, 0.0353], ["O", "2i", 0.041, 0.4193, 0.313], ["O", "2i", 0.0404, 0.7831, 0.3356], ["O", "2i", 0.0478, 0.9471, 0.8097], ["O", "2i", 0.2253, 0.5731, 0.0791], ["O", "2i", 0.3083, 0.0918, 0.4631], ["O", "2i", 0.309, 0.926, 0.1225], ["O", "2i", 0.3576, 0.2496, 0.8484], ["O", "2i", 0.3803, 0.6397, 0.4555], ["O", "2i", 0.4307, 0.682, 0.8158]], "relaxed_in": "r²SCAN", "starting_structure": "a calculated one from the Alexandria database"}, "ground_state": {"method": "r²SCAN", "program": "dft", "energy_above_hull_meV_per_atom": 122, "magnetic_order": "none"}, "notes_on_the_results": {"notes": ["HSE06 puts the valence top at Γ, so the holes' masses may differ from these.", "The remaining notes are on the crystal's structure and ground state.", "The crystal lies 122 meV per atom above another structure of this formula, a measured one (COD 1521190) in space group R-3c."]}, "run_times": {"this_property": ["r²SCAN single point with band energies, 5 runs (30 atoms, 24 k-points): from 18 s (bands at 74 k-points) to 68 s (bands at 320 k-points) on 16 vCPUs (Intel Xeon), summing to 3.3 min.", "BoltzTraP2, band interpolation and Boltzmann transport (30 atoms, 14 bands, 529 irreducible k-points): 7 s on 4 vCPUs (Intel Xeon).", "Together these used 54 vCPU-minutes."]}}